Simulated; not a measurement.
{"formula": "Sc2Ti2BiSb", "space_group": "I4mm", "property": "magnetic moments under pressure", "method": {"name": "r²SCAN, from cells of slightly less and more volume with the shape and atoms relaxed, at 0 K", "program": "dft", "known_error": "In our tests of r²SCAN on three strongly magnetic metals, the net moment's fall with pressure was within 12% of the measured one in two of them, but three times too small in YFe₂, and in 29 crystals whose d ln m/d ln V was 1 or more, another meta-GGA found no magnetic order in half, and typically differed by a factor of two in the rest."}, "notes": ["The values leave out spin–orbit coupling.", "The remaining notes are on the crystal's structure and ground state.", "r²SCAN can give a metal moments that are too large, or that the real one lacks, and can choose the wrong order."], "caution": "The crystal's structure or ground state is in some doubt; see the notes after the results.", "values": {"log_moment_slope_with_log_volume": 2.73, "hydrostatic_bulk_modulus_GPa": 76.3}, "structure": {"cell": {"a": 4.141, "c": 15.357}, "sites": [["Sc", "2a", 0, 0, 0], ["Sc", "2a", 0, 0, 0.3383], ["Ti", "4b", 0, 0.5, 0.1645], ["Bi", "2a", 0, 0, 0.8041], ["Sb", "2a", 0, 0, 0.5312]], "relaxed_in": "r²SCAN", "starting_structure": "a calculated one from the Open Quantum Materials Database"}, "ground_state": {"method": "r²SCAN", "program": "dft", "energy_above_hull_meV_per_atom": 47, "magnetic_order": "antiferromagnetic"}, "notes_on_the_results": {"notes": ["With 2% less and more volume (steps of 0.02 in ln V), and the shape and atoms relaxed, in the same magnetic order, the pressure changes by +1.60 and −1.46 GPa, which is a bulk modulus of 76.3 GPa. Each 1% of volume changes a by 0.43% and c by 0.13%.", "The integral of the spin density's size, which is 0.58 μB per atom, changes by −5.66% when squeezed and by +5.27% when stretched, so d ln m/d ln V is 2.73.", "The remaining notes are on the crystal's structure and ground state.", "In its magnetic order, a distortion strains the crystal by up to 0.3%, which is averaged out in the structure that is given."]}, "run_times": {"this_property": ["r²SCAN relaxation in a fixed cell, 8 runs (12 atoms, 420 k-points, spin-polarised): from 52 s (2 steps) to 2.5 min (4 steps) on 16 vCPUs, summing to 13 min."]}}